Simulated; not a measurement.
{"material": "NbNi₃ on Si(110)", "family": "metallic compounds on silicon and germanium", "design": {"semiconductor": "Si", "face": "(110)", "contact": "NbNi3"}, "name": "NbNi₃ on Si(110)", "semiconductor": "Si", "semiconductor_face": "(110)", "contact": "NbNi3", "contact_structure": "relaxed from COD 1522733", "contact_space_group": "Pmmn", "spin": "none, so any magnetic order is left out", "terminating_element": null, "segregated_element": null, "method": "Periodic cells of alternating semiconductor and contact, each with two interfaces and its own orientation of the contact, which takes the strain. The learned potential PET-MAD chose each cell's endings and arrangement. Our DFT code then relaxed all but the semiconductor's middle in r²SCAN (PAW, 480 eV). A barrier joins r²SCAN's Fermi level to the bulk's HSE06 band edges through the electrostatic potential in that middle, with spin–orbit coupling in the valence edge. It and the interface energy are means of the cell's two interfaces. The interface energy is against the bulk semiconductor and the strained contact, whose strain energy is the learned potential's, at the chemical potentials given, which are in the middle of any range that is left free, and against the pure element for any added atoms. That with no reservoir has each cell at the potentials that favour it least, of those that the two crystals allow. A relaxation has settled once its forces are under 0.12 eV/Å and the next step promises under 0.03 eV, or once they are under 0.35 eV/Å and two steps have gained under 0.03 eV.", "check_against_measurements": {"summary": "This method failed its comparison with measurements on such contacts. Against published barriers of 12 compound contacts on Si and Ge, half of them sputtered nitrides and most with one reading, it was 0.30 eV off (root mean square). The difference between two contacts was 0.36 eV off, which is worse than the 0.26 eV of predicting none, and had the right sign in only 7 of 18 pairs that differ by 0.2 eV or more. Three of the nitrides, including the worst miss, had an amorphous layer at the interface, which the calculation lacks, but it fails without them too. SiGe and interface energies are unchecked. So these values are this method's, and aren't known to be a real contact's.", "properties": {}}, "notes": ["every interface is clean and at 0 K; the search lets the outer 3 to 4 Å of each crystal mix, which for a reactive metal can take up most or all of the contact, as that may be only 11 Å thick", "the search is short and can miss the lowest arrangement, and the barriers have no image lowering or band bending", "the k-mesh is shifted to leave out the zone's centre, so states at a band's very edge aren't sampled; a negative barrier means that the Fermi level lies in the band, and its size is rough", "VASP supplied the band edges' small steps from the k-mesh to the true extrema, and the spin–orbit shift"], "caution": "Some of these results are doubtful; see the notes after them.", "electron_barrier_eV": 0.48, "hole_barrier_eV": 0.64, "hse06_band_gap_eV": 1.12, "interface_energy_J_per_m2": -0.11, "interface_energy_with_no_reservoir_J_per_m2": 0.22, "values_are": "means over the cells", "cells_without_a_result": 0, "barrier_standard_error_eV": 0.08, "barrier_standard_error_is": "from the 0.14 eV by which such a contact's cells usually scatter", "chemical_potentials_against_the_elements_eV": {"Si": 0.0, "Nb": -0.56, "Ni": -0.19}, "cells": [{"contact_face": "(001)", "contact_strains_percent": [1.2, -3.2], "area_angstrom2": 83.7, "formula": "Nb25Ni90Si104", "electron_barrier_eV": 0.39, "hole_barrier_eV": 0.73, "interface_energy_J_per_m2": -0.08, "rough_electron_barriers_at_the_semiconductors_upper_and_lower_faces_from_the_field_in_its_middle_eV": [0.26, 0.53], "depth_of_the_deepest_atom_whose_bonding_differs_from_the_bulks_angstrom": 3.9, "k_mesh": [4, 2, 1], "largest_force_eV_per_angstrom": 0.097, "relaxation_settled": true, "thickest_mixed_layer_angstrom": 2.9, "contact_atoms": 115, "contact_atoms_over_3.6_angstrom_from_the_semiconductors": 64, "structure_from_the_learned_potential": {"lattice_angstrom": [[3.846, 5.44, 0.0], [-11.539, 5.44, 0.0], [0.702, -1.666, 39.429]], "species": ["Ni", "Nb", "Nb", "Nb", "Nb", "Ni", "Ni", "Ni", "Ni", "Ni", "Ni", "Ni", "Ni", "Ni", "Ni", "Ni", "Si", "Si", "Ni", "Ni", "Ni", "Si", "Si", "Ni", "Si", "Ni", "Si", "Si", "Si", "Ni", "Ni", "Ni", "Ni", "Ni", "Si", "Si", "Si", "Si", "Si", "Si", "Si", "Si", "Si", "Si", "Si", "Si", "Si", "Si", "Si", "Si", "Si", "Si", "Si", "Si", "Si", "Si", "Si", "Si", "Si", "Si", "Si", "Si", "Si", "Si", "Si", "Si", "Si", "Si", "Si", "Si", "Si", "Si", "Si", "Si", "Si", "Si", "Si", "Si", "Si", "Si", "Si", "Si", "Si", "Si", "Si", "Si", "Si", "Si", "Si", "Si", "Si", "Si", "Si", "Si", "Si", "Si", "Si", "Si", "Si", "Si", "Si", "Si", "Si", "Si", "Si", "Si", "Si", "Si", "Si", "Si", "Si", "Si", "Si", "Si", "Si", "Si", "Ni", "Si", "Si", "Si", "Si", "Si", "Si", "Nb", "Ni", "Ni", "Ni", "Si", "Si", "Si", "Si", "Ni", "Ni", "Ni", "Ni", "Si", "Si", "Si", "Si", "Ni", "Ni", "Ni", "Ni", "Ni", "Ni", "Ni", "Ni", "Ni", "Ni", "Ni", "Ni", "Nb", "Nb", "Nb", "Nb", "Nb", "Nb", "Nb", "Nb", "Ni", "Ni", "Ni", "Ni", "Ni", "Ni", "Ni", "Ni", "Ni", "Ni", "Ni", "Ni", "Ni", "Ni", "Ni", "Ni", "Ni", "Ni", "Ni", "Ni", "Ni", "Ni", "Ni", "Ni", "Nb", "Nb", "Nb", "Nb", "Nb", "Nb", "Nb", "Nb", "Ni", "Ni", "Ni", "Ni", "Ni", "Ni", "Ni", "Ni", "Ni", "Ni", "Ni", "Ni", "Ni", "Ni", "Ni", "Ni", "Ni", "Ni", "Ni", "Ni", "Ni", "Ni", "Ni", "Ni", "Nb", "Nb", "Nb", "Nb"], "cartesian_positions_angstrom": [[1.909, 3.752, -14.726], [-7.224, 9.914, -14.665], [-0.47, 3.018, -14.485], [-1.422, 7.086, -14.396], [-6.187, 5.828, -14.43], [-8.588, 5.118, -14.504], [-2.859, 2.325, -14.229], [-3.836, 6.477, -13.884], [-10.26, 6.822, -13.754], [-3.106, 8.895, -13.731], [-7.944, 7.609, -13.724], [-4.547, 4.055, -13.62], [-5.578, 8.294, -13.637], [0.352, 5.42, -13.615], [-2.14, 4.677, -13.546], [2.689, 6.01, -13.539], [1.834, 3.637, -12.575], [-9.492, 4.968, -12.432], [-1.667, 2.555, -11.976], [-2.492, 6.332, -11.678], [-5.0, 5.587, -11.624], [-0.686, 4.695, -11.789], [-4.132, 7.868, -11.912], [-7.374, 4.836, -11.694], [-6.698, 7.204, -11.831], [-7.598, 9.392, -11.83], [-5.661, 3.199, -11.79], [0.134, 1.146, -11.739], [-3.309, 4.01, -11.613], [-0.115, 7.112, -11.435], [-9.0, 7.08, -11.53], [2.073, 5.389, -10.994], [0.582, 3.171, -10.735], [-5.531, 8.927, -10.556], [-2.075, 1.842, -9.89], [-1.612, 6.82, -9.62], [-3.668, 5.501, -9.665], [-7.869, 5.588, -9.654], [-7.519, 10.332, -9.738], [0.249, 5.292, -9.57], [-5.735, 6.765, -9.595], [-9.935, 6.784, -9.466], [-5.725, 2.816, -7.774], [-7.702, 4.132, -7.76], [-1.904, 2.764, -7.73], [-3.787, 4.15, -7.724], [-5.733, 8.174, -7.7], [0.035, 4.084, -7.586], [1.852, 2.649, -7.561], [-7.749, 9.375, -7.643], [-5.748, 6.796, -5.773], [-1.921, 6.872, -5.816], [-9.625, 6.718, -5.699], [-1.918, 1.369, -5.805], [-7.667, 5.424, -5.777], [-3.816, 5.468, -5.773], [-11.567, 5.399, -5.786], [-0.017, 5.496, -5.733], [-7.693, 4.08, -3.846], [-3.846, 4.08, -3.846], [-7.693, 9.519, -3.846], [0.0, 4.08, -3.846], [-5.77, 8.159, -3.846], [-5.77, 2.72, -3.846], [-9.616, 8.159, -3.846], [-1.923, 2.72, -3.846], [-5.77, 6.8, -1.923], [-1.923, 6.8, -1.923], [-9.616, 6.8, -1.923], [-1.923, 1.36, -1.923], [-7.693, 5.44, -1.923], [-3.846, 5.44, -1.923], [-11.539, 5.44, -1.923], [0.0, 5.44, -1.923], [-7.693, 4.08, 0.0], [-3.846, 4.08, 0.0], [-7.693, 9.519, 0.0], [0.0, 4.08, 0.0], [-5.77, 8.159, 0.0], [-5.77, 2.72, 0.0], [-9.616, 8.159, 0.0], [-1.923, 2.72, 0.0], [-5.77, 6.8, 1.923], [-1.923, 6.8, 1.923], [-9.616, 6.8, 1.923], [-1.923, 1.36, 1.923], [-7.693, 5.44, 1.923], [-3.846, 5.44, 1.923], [-11.539, 5.44, 1.923], [0.0, 5.44, 1.923], [-7.693, 4.08, 3.846], [-3.846, 4.08, 3.846], [-7.693, 9.519, 3.846], [0.0, 4.08, 3.846], [-5.77, 8.159, 3.846], [-5.77, 2.72, 3.846], [-9.616, 8.159, 3.846], [-1.923, 2.72, 3.846], [-5.796, 6.794, 5.786], [-1.921, 6.829, 5.799], [-9.619, 6.778, 5.746], [-1.908, 1.359, 5.782], [-7.715, 5.421, 5.789], [-3.84, 5.475, 5.724], [-11.543, 5.436, 5.756], [0.006, 5.455, 5.77], [-3.8, 4.032, 7.549], [-7.766, 9.499, 7.682], [0.047, 4.114, 7.698], [-7.77, 4.112, 7.753], [-5.799, 2.811, 7.726], [-1.855, 2.732, 7.699], [-9.645, 8.088, 7.686], [-5.804, 8.121, 7.747], [-3.654, 5.429, 9.374], [0.097, 5.609, 9.5], [-7.53, 7.936, 9.453], [-9.823, 6.63, 9.518], [-5.633, 6.645, 9.662], [-1.831, 6.909, 9.667], [-7.727, 5.342, 9.793], [3.559, 5.16, 9.718], [-1.801, 1.713, 9.803], [-5.568, 4.08, 10.848], [1.578, 5.45, 11.227], [0.235, 1.338, 11.255], [-8.656, 6.807, 11.433], [-6.458, 8.063, 11.517], [-3.093, 4.745, 11.612], [-3.925, 8.549, 11.624], [-0.59, 4.817, 11.702], [-8.014, 9.572, 11.724], [-1.758, 2.784, 11.802], [-4.8, 6.507, 11.937], [-2.218, 7.022, 11.938], [1.414, 3.204, 11.88], [-3.973, 2.435, 12.26], [-9.92, 5.103, 12.305], [-6.877, 5.704, 12.378], [-4.354, 4.467, 13.494], [-5.282, 8.592, 13.477], [-0.959, 0.986, 13.436], [-6.675, 3.753, 13.522], [0.482, 5.914, 13.479], [-7.67, 7.814, 13.549], [-1.92, 5.138, 13.56], [-10.084, 7.085, 13.57], [-0.166, 3.456, 13.656], [-1.155, 7.542, 14.336], [-7.013, 10.214, 14.346], [-5.933, 6.177, 14.39], [2.143, 4.125, 14.398], [-3.553, 6.851, 14.418], [-2.491, 2.779, 14.477], [-8.395, 5.462, 14.54], [-0.67, 5.408, 15.769], [-5.484, 4.108, 15.851], [-6.472, 8.209, 15.833], [0.228, 1.479, 15.742], [1.702, 6.151, 15.887], [-3.088, 4.81, 15.884], [-4.043, 8.857, 15.906], [-8.89, 7.548, 15.894], [-8.17, 9.925, 16.645], [-1.45, 3.102, 16.74], [-2.356, 7.149, 16.655], [-7.197, 5.826, 16.69], [1.01, 3.794, 16.705], [-3.8, 2.398, 16.67], [-4.746, 6.502, 16.672], [-9.611, 5.166, 16.676], [-0.937, 1.067, 18.078], [-1.886, 5.147, 18.098], [-6.694, 3.769, 18.095], [-7.68, 7.874, 18.079], [0.489, 5.823, 18.09], [-4.284, 4.448, 18.093], [-5.258, 8.538, 18.083], [-10.097, 7.188, 18.078], [-0.223, 3.453, 18.861], [-1.171, 7.517, 18.833], [-5.973, 6.152, 18.827], [-6.958, 10.241, 18.816], [2.18, 4.138, 18.992], [-2.625, 2.751, 19.037], [-3.568, 6.831, 18.998], [-8.392, 5.482, 18.966], [-0.698, 5.489, 20.366], [-5.488, 4.105, 20.344], [-6.46, 8.198, 20.303], [0.241, 1.407, 20.326], [1.693, 6.161, 20.553], [-3.092, 4.798, 20.544], [-4.043, 8.882, 20.491], [-8.885, 7.523, 20.456], [-8.154, 9.915, 21.208], [-1.426, 3.1, 21.288], [-2.382, 7.169, 21.274], [-7.172, 5.811, 21.192], [0.981, 3.802, 21.254], [-3.811, 2.418, 21.301], [-4.777, 6.488, 21.233], [-9.596, 5.14, 21.177], [-0.942, 1.1, 22.706], [-1.858, 5.134, 22.707], [-6.671, 3.745, 22.681], [-7.665, 7.873, 22.577], [0.473, 5.838, 22.742], [-4.328, 4.428, 22.697], [-5.265, 8.512, 22.619], [-10.129, 7.194, 22.599], [-0.211, 3.436, 23.489], [-1.178, 7.509, 23.501], [-5.995, 6.149, 23.409], [-6.947, 10.279, 23.349], [2.189, 4.186, 23.483], [-2.626, 2.786, 23.596], [-3.583, 6.759, 23.524], [-8.38, 5.461, 23.39]]}, "structure_relaxed_in_r2scan": {"lattice_angstrom": [[3.846, 5.44, 0.0], [-11.539, 5.44, 0.0], [0.712, -1.656, 39.413]], "species": ["Ni", "Nb", "Nb", "Nb", "Nb", "Ni", "Ni", "Ni", "Ni", "Ni", "Ni", "Ni", "Ni", "Ni", "Ni", "Ni", "Si", "Si", "Ni", "Ni", "Ni", "Si", "Si", "Ni", "Si", "Ni", "Si", "Si", "Si", "Ni", "Ni", "Ni", "Ni", "Ni", "Si", "Si", "Si", "Si", "Si", "Si", "Si", "Si", "Si", "Si", "Si", "Si", "Si", "Si", "Si", "Si", "Si", "Si", "Si", "Si", "Si", "Si", "Si", "Si", "Si", "Si", "Si", "Si", "Si", "Si", "Si", "Si", "Si", "Si", "Si", "Si", "Si", "Si", "Si", "Si", "Si", "Si", "Si", "Si", "Si", "Si", "Si", "Si", "Si", "Si", "Si", "Si", "Si", "Si", "Si", "Si", "Si", "Si", "Si", "Si", "Si", "Si", "Si", "Si", "Si", "Si", "Si", "Si", "Si", "Si", "Si", "Si", "Si", "Si", "Si", "Si", "Si", "Si", "Si", "Si", "Si", "Si", "Ni", "Si", "Si", "Si", "Si", "Si", "Si", "Nb", "Ni", "Ni", "Ni", "Si", "Si", "Si", "Si", "Ni", "Ni", "Ni", "Ni", "Si", "Si", "Si", "Si", "Ni", "Ni", "Ni", "Ni", "Ni", "Ni", "Ni", "Ni", "Ni", "Ni", "Ni", "Ni", "Nb", "Nb", "Nb", "Nb", "Nb", "Nb", "Nb", "Nb", "Ni", "Ni", "Ni", "Ni", "Ni", "Ni", "Ni", "Ni", "Ni", "Ni", "Ni", "Ni", "Ni", "Ni", "Ni", "Ni", "Ni", "Ni", "Ni", "Ni", "Ni", "Ni", "Ni", "Ni", "Nb", "Nb", "Nb", "Nb", "Nb", "Nb", "Nb", "Nb", "Ni", "Ni", "Ni", "Ni", "Ni", "Ni", "Ni", "Ni", "Ni", "Ni", "Ni", "Ni", "Ni", "Ni", "Ni", "Ni", "Ni", "Ni", "Ni", "Ni", "Ni", "Ni", "Ni", "Ni", "Nb", "Nb", "Nb", "Nb"], "cartesian_positions_angstrom": [[1.893, 3.747, -14.731], [-7.231, 9.908, -14.697], [-0.482, 3.006, -14.498], [-1.441, 7.091, -14.398], [-6.186, 5.842, -14.42], [-8.586, 5.128, -14.522], [-2.864, 2.302, -14.249], [-3.849, 6.467, -13.898], [-10.267, 6.811, -13.764], [-3.114, 8.901, -13.713], [-7.961, 7.625, -13.739], [-4.551, 4.025, -13.581], [-5.566, 8.333, -13.623], [0.332, 5.41, -13.625], [-2.152, 4.66, -13.536], [2.676, 5.95, -13.534], [1.814, 3.656, -12.586], [-9.462, 5.004, -12.45], [-1.683, 2.565, -12.038], [-2.482, 6.293, -11.65], [-5.0, 5.578, -11.589], [-0.681, 4.691, -11.785], [-4.108, 7.826, -11.94], [-7.372, 4.816, -11.645], [-6.718, 7.186, -11.871], [-7.61, 9.468, -11.866], [-5.67, 3.179, -11.73], [0.109, 1.128, -11.748], [-3.322, 3.987, -11.586], [-0.1, 7.081, -11.394], [-9.021, 7.092, -11.543], [2.058, 5.36, -10.957], [0.54, 3.138, -10.769], [-5.585, 8.866, -10.674], [-2.029, 1.872, -9.934], [-1.605, 6.796, -9.588], [-3.652, 5.517, -9.639], [-7.848, 5.635, -9.616], [-7.48, 10.324, -9.736], [0.261, 5.275, -9.566], [-5.722, 6.786, -9.59], [-9.933, 6.778, -9.454], [-5.729, 2.812, -7.77], [-7.706, 4.136, -7.763], [-1.905, 2.757, -7.736], [-3.793, 4.144, -7.722], [-5.73, 8.172, -7.674], [0.03, 4.084, -7.564], [1.849, 2.65, -7.554], [-7.744, 9.383, -7.632], [-5.747, 6.793, -5.764], [-1.923, 6.876, -5.813], [-9.62, 6.72, -5.699], [-1.919, 1.368, -5.803], [-7.665, 5.419, -5.78], [-3.814, 5.464, -5.774], [-11.566, 5.403, -5.779], [-0.022, 5.499, -5.724], [-7.693, 4.08, -3.846], [-3.846, 4.08, -3.846], [-7.693, 9.519, -3.846], [0.0, 4.08, -3.846], [-5.77, 8.159, -3.846], [-5.77, 2.72, -3.846], [-9.616, 8.159, -3.846], [-1.923, 2.72, -3.846], [-5.77, 6.8, -1.923], [-1.923, 6.8, -1.923], [-9.616, 6.8, -1.923], [-1.923, 1.36, -1.923], [-7.693, 5.44, -1.923], [-3.846, 5.44, -1.923], [-11.539, 5.44, -1.923], [0.0, 5.44, -1.923], [-7.693, 4.08, 0.0], [-3.846, 4.08, 0.0], [-7.693, 9.519, 0.0], [0.0, 4.08, 0.0], [-5.77, 8.159, 0.0], [-5.77, 2.72, 0.0], [-9.616, 8.159, 0.0], [-1.923, 2.72, 0.0], [-5.77, 6.8, 1.923], [-1.923, 6.8, 1.923], [-9.616, 6.8, 1.923], [-1.923, 1.36, 1.923], [-7.693, 5.44, 1.923], [-3.846, 5.44, 1.923], [-11.539, 5.44, 1.923], [0.0, 5.44, 1.923], [-7.693, 4.08, 3.846], [-3.846, 4.08, 3.846], [-7.693, 9.519, 3.846], [0.0, 4.08, 3.846], [-5.77, 8.159, 3.846], [-5.77, 2.72, 3.846], [-9.616, 8.159, 3.846], [-1.923, 2.72, 3.846], [-5.786, 6.798, 5.793], [-1.911, 6.822, 5.808], [-9.622, 6.781, 5.757], [-1.897, 1.357, 5.782], [-7.711, 5.427, 5.796], [-3.838, 5.465, 5.733], [-11.538, 5.416, 5.766], [0.017, 5.45, 5.775], [-3.787, 4.015, 7.562], [-7.764, 9.489, 7.688], [0.054, 4.12, 7.709], [-7.759, 4.125, 7.779], [-5.796, 2.798, 7.74], [-1.832, 2.715, 7.706], [-9.646, 8.085, 7.69], [-5.788, 8.12, 7.751], [-3.617, 5.459, 9.351], [0.13, 5.615, 9.529], [-7.499, 7.864, 9.438], [-9.839, 6.598, 9.506], [-5.597, 6.642, 9.703], [-1.802, 6.903, 9.707], [-7.737, 5.338, 9.839], [3.58, 5.167, 9.711], [-1.797, 1.696, 9.815], [-5.565, 4.123, 10.77], [1.595, 5.424, 11.273], [0.211, 1.347, 11.273], [-8.654, 6.794, 11.424], [-6.429, 8.082, 11.512], [-3.107, 4.764, 11.582], [-3.946, 8.58, 11.58], [-0.57, 4.796, 11.716], [-8.007, 9.554, 11.712], [-1.767, 2.819, 11.803], [-4.794, 6.521, 11.981], [-2.217, 7.08, 11.949], [1.424, 3.177, 11.843], [-3.99, 2.463, 12.282], [-9.926, 5.113, 12.277], [-6.862, 5.675, 12.336], [-4.337, 4.455, 13.496], [-5.285, 8.606, 13.477], [-0.982, 1.016, 13.46], [-6.676, 3.757, 13.503], [0.44, 5.939, 13.477], [-7.663, 7.827, 13.517], [-1.93, 5.137, 13.526], [-10.1, 7.08, 13.544], [-0.154, 3.476, 13.71], [-1.174, 7.544, 14.339], [-7.011, 10.23, 14.315], [-5.94, 6.166, 14.346], [2.143, 4.143, 14.354], [-3.569, 6.857, 14.428], [-2.511, 2.784, 14.504], [-8.394, 5.478, 14.523], [-0.687, 5.423, 15.765], [-5.496, 4.116, 15.835], [-6.478, 8.208, 15.808], [0.225, 1.471, 15.732], [1.693, 6.152, 15.879], [-3.097, 4.812, 15.885], [-4.057, 8.871, 15.895], [-8.898, 7.569, 15.868], [-8.175, 9.927, 16.618], [-1.443, 3.104, 16.728], [-2.366, 7.156, 16.651], [-7.203, 5.837, 16.672], [0.996, 3.799, 16.67], [-3.807, 2.404, 16.664], [-4.764, 6.504, 16.659], [-9.619, 5.161, 16.654], [-0.952, 1.069, 18.068], [-1.895, 5.148, 18.096], [-6.698, 3.77, 18.081], [-7.683, 7.874, 18.061], [0.488, 5.828, 18.087], [-4.289, 4.458, 18.087], [-5.261, 8.544, 18.067], [-10.098, 7.197, 18.059], [-0.223, 3.461, 18.844], [-1.177, 7.525, 18.831], [-5.979, 6.152, 18.813], [-6.964, 10.251, 18.791], [2.178, 4.14, 18.978], [-2.628, 2.759, 19.036], [-3.575, 6.834, 18.995], [-8.395, 5.485, 18.959], [-0.705, 5.494, 20.347], [-5.49, 4.114, 20.328], [-6.463, 8.203, 20.27], [0.234, 1.41, 20.297], [1.686, 6.164, 20.527], [-3.094, 4.803, 20.54], [-4.044, 8.881, 20.476], [-8.892, 7.527, 20.433], [-8.157, 9.92, 21.187], [-1.426, 3.11, 21.274], [-2.378, 7.171, 21.263], [-7.173, 5.82, 21.173], [0.97, 3.802, 21.231], [-3.818, 2.422, 21.288], [-4.78, 6.487, 21.219], [-9.604, 5.145, 21.155], [-0.957, 1.103, 22.681], [-1.867, 5.127, 22.712], [-6.668, 3.752, 22.666], [-7.673, 7.871, 22.553], [0.462, 5.845, 22.73], [-4.318, 4.433, 22.7], [-5.265, 8.522, 22.592], [-10.137, 7.202, 22.577], [-0.215, 3.438, 23.493], [-1.18, 7.524, 23.505], [-5.99, 6.152, 23.396], [-6.954, 10.289, 23.327], [2.192, 4.198, 23.46], [-2.63, 2.79, 23.592], [-3.589, 6.77, 23.506], [-8.386, 5.468, 23.362]]}}, {"contact_face": "(110)", "contact_strains_percent": [4.4, 1.1], "area_angstrom2": 62.8, "formula": "Nb12Ni51Si77", "electron_barrier_eV": 0.53, "hole_barrier_eV": 0.59, "interface_energy_J_per_m2": -0.18, "depth_of_the_deepest_atom_whose_bonding_differs_from_the_bulks_angstrom": 3.9, "k_mesh": [4, 4, 1], "largest_force_eV_per_angstrom": 0.117, "relaxation_settled": true, "thickest_mixed_layer_angstrom": 3.6, "contact_atoms": 63, "contact_atoms_over_3.6_angstrom_from_the_semiconductors": 23, "structure_from_the_learned_potential": {"lattice_angstrom": [[3.846, 5.44, 0.0], [-7.693, 5.44, 0.0], [-5.268, -0.228, 34.456]], "species": ["Ni", "Ni", "Ni", "Ni", "Nb", "Nb", "Nb", "Nb", "Ni", "Ni", "Ni", "Si", "Si", "Ni", "Ni", "Ni", "Ni", "Si", "Ni", "Si", "Si", "Si", "Ni", "Si", "Si", "Ni", "Si", "Si", "Si", "Ni", "Ni", "Ni", "Si", "Si", "Si", "Si", "Si", "Si", "Si", "Si", "Si", "Si", "Si", "Si", "Si", "Si", "Si", "Si", "Si", "Si", "Si", "Si", "Si", "Si", "Si", "Si", "Si", "Si", "Si", "Si", "Si", "Si", "Si", "Si", "Si", "Si", "Si", "Si", "Si", "Si", "Si", "Si", "Si", "Si", "Si", "Si", "Si", "Si", "Si", "Si", "Si", "Si", "Si", "Si", "Si", "Si", "Si", "Si", "Si", "Si", "Si", "Si", "Ni", "Ni", "Ni", "Si", "Ni", "Si", "Si", "Si", "Ni", "Ni", "Ni", "Si", "Ni", "Ni", "Ni", "Si", "Ni", "Ni", "Ni", "Ni", "Nb", "Nb", "Nb", "Nb", "Ni", "Ni", "Ni", "Ni", "Ni", "Ni", "Ni", "Ni", "Ni", "Ni", "Ni", "Ni", "Nb", "Nb", "Nb", "Nb", "Ni", "Ni", "Ni", "Ni", "Ni", "Ni", "Ni", "Ni"], "cartesian_positions_angstrom": [[-3.548, 7.828, -15.134], [0.412, 5.075, -15.052], [-6.606, 5.883, -15.004], [-2.732, 3.234, -14.979], [-2.102, 5.688, -14.337], [-1.258, 1.09, -14.198], [-1.414, 9.183, -14.292], [1.593, 2.853, -14.067], [-4.586, 6.154, -13.603], [-4.024, 9.628, -13.495], [-0.826, 3.743, -13.17], [0.379, 5.843, -12.968], [-3.098, 7.654, -12.904], [-6.7, 5.922, -12.475], [-3.372, 4.139, -12.703], [-1.044, 7.351, -12.156], [-2.478, 2.177, -11.787], [-0.306, 2.051, -11.781], [2.356, 5.446, -11.751], [-1.736, 5.257, -11.54], [-4.774, 5.591, -11.439], [-4.626, 8.8, -11.396], [-2.381, 9.136, -11.249], [0.588, 4.129, -11.145], [-3.912, 3.359, -10.556], [1.496, 2.08, -10.369], [-7.27, 5.447, -10.208], [-1.858, 7.237, -9.897], [1.61, 6.743, -9.709], [-3.319, 5.38, -9.71], [2.342, 4.532, -9.394], [-3.9, 7.909, -9.292], [-5.336, 6.012, -8.804], [-0.352, 5.39, -9.362], [-3.658, 9.844, -7.834], [-0.085, 3.94, -7.599], [-3.807, 4.123, -7.797], [-1.986, 2.587, -7.712], [-1.947, 8.209, -7.689], [1.967, 2.743, -7.79], [-1.938, 6.8, -5.79], [-5.718, 6.849, -5.793], [-1.948, 1.319, -5.755], [-3.837, 5.425, -5.79], [0.025, 0.058, -5.758], [-0.026, 5.41, -5.755], [-3.846, 4.08, -3.846], [-3.846, 9.519, -3.846], [0.0, 4.08, -3.846], [-1.923, 8.159, -3.846], [1.923, 2.72, -3.846], [-1.923, 2.72, -3.846], [-1.923, 6.8, -1.923], [-5.77, 6.8, -1.923], [-1.923, 1.36, -1.923], [-3.846, 5.44, -1.923], [0.0, 0.0, -1.923], [0.0, 5.44, -1.923], [-3.846, 4.08, 0.0], [-3.846, 9.519, 0.0], [0.0, 4.08, 0.0], [-1.923, 8.159, 0.0], [1.923, 2.72, 0.0], [-1.923, 2.72, 0.0], [-1.923, 6.8, 1.923], [-5.77, 6.8, 1.923], [-1.923, 1.36, 1.923], [-3.846, 5.44, 1.923], [0.0, 0.0, 1.923], [0.0, 5.44, 1.923], [-3.846, 4.08, 3.846], [-3.846, 9.519, 3.846], [0.0, 4.08, 3.846], [-1.923, 8.159, 3.846], [1.923, 2.72, 3.846], [-1.923, 2.72, 3.846], [-1.96, 6.797, 5.832], [-5.746, 6.843, 5.803], [-1.914, 1.333, 5.736], [-3.88, 5.403, 5.791], [0.043, 0.038, 5.716], [-0.033, 5.479, 5.747], [-3.763, 9.551, 7.584], [-1.863, 2.708, 7.629], [1.928, 2.887, 7.662], [-3.9, 3.906, 7.636], [-2.021, 7.977, 7.922], [0.016, 4.215, 7.706], [-4.051, 5.664, 9.224], [-7.378, 5.416, 9.512], [-1.921, 1.366, 9.67], [-5.67, 7.279, 9.744], [-4.81, 3.532, 9.848], [-2.235, 6.798, 9.919], [0.149, 5.43, 9.638], [-1.059, 3.686, 9.949], [0.033, 1.834, 10.893], [-0.345, 7.081, 11.087], [-3.354, 5.165, 11.418], [-3.006, 8.699, 11.049], [-2.458, 2.976, 11.456], [3.01, 4.892, 11.349], [-5.83, 5.45, 11.25], [0.931, 4.027, 11.349], [-5.136, 7.903, 11.935], [-1.148, 5.139, 11.93], [-4.807, 3.491, 12.365], [-1.428, 1.248, 12.559], [0.292, 6.834, 13.232], [-0.284, 3.162, 13.112], [-4.336, 5.847, 13.271], [-3.341, 9.34, 13.184], [-6.709, 6.408, 13.784], [-2.175, 7.173, 13.82], [-2.766, 3.804, 13.952], [1.82, 4.512, 13.887], [-4.648, 7.842, 14.625], [-0.707, 5.125, 14.649], [-5.302, 4.174, 14.712], [-1.525, 1.572, 14.775], [-0.088, 7.487, 15.508], [-3.851, 10.176, 15.459], [0.52, 2.982, 15.444], [-3.37, 5.75, 15.508], [-1.897, 3.458, 16.335], [-5.74, 6.206, 16.187], [1.206, 5.366, 16.264], [-2.633, 8.042, 16.237], [-0.471, 1.282, 17.044], [-4.352, 4.017, 17.058], [-1.314, 5.938, 17.066], [-5.129, 8.651, 17.05], [0.748, 7.336, 17.907], [-2.977, 10.036, 17.801], [0.087, 3.776, 17.809], [-3.741, 6.498, 17.879], [-2.381, 4.249, 18.684], [-6.104, 6.945, 18.602], [2.06, 5.203, 18.573], [-1.772, 7.975, 18.702]]}, "structure_relaxed_in_r2scan": {"lattice_angstrom": [[3.846, 5.44, 0.0], [-7.693, 5.44, 0.0], [-5.254, -0.199, 34.452]], "species": ["Ni", "Ni", "Ni", "Ni", "Nb", "Nb", "Nb", "Nb", "Ni", "Ni", "Ni", "Si", "Si", "Ni", "Ni", "Ni", "Ni", "Si", "Ni", "Si", "Si", "Si", "Ni", "Si", "Si", "Ni", "Si", "Si", "Si", "Ni", "Ni", "Ni", "Si", "Si", "Si", "Si", "Si", "Si", "Si", "Si", "Si", "Si", "Si", "Si", "Si", "Si", "Si", "Si", "Si", "Si", "Si", "Si", "Si", "Si", "Si", "Si", "Si", "Si", "Si", "Si", "Si", "Si", "Si", "Si", "Si", "Si", "Si", "Si", "Si", "Si", "Si", "Si", "Si", "Si", "Si", "Si", "Si", "Si", "Si", "Si", "Si", "Si", "Si", "Si", "Si", "Si", "Si", "Si", "Si", "Si", "Si", "Si", "Ni", "Ni", "Ni", "Si", "Ni", "Si", "Si", "Si", "Ni", "Ni", "Ni", "Si", "Ni", "Ni", "Ni", "Si", "Ni", "Ni", "Ni", "Ni", "Nb", "Nb", "Nb", "Nb", "Ni", "Ni", "Ni", "Ni", "Ni", "Ni", "Ni", "Ni", "Ni", "Ni", "Ni", "Ni", "Nb", "Nb", "Nb", "Nb", "Ni", "Ni", "Ni", "Ni", "Ni", "Ni", "Ni", "Ni"], "cartesian_positions_angstrom": [[-3.538, 7.844, -15.146], [0.413, 5.097, -15.062], [-6.574, 5.888, -15.011], [-2.699, 3.274, -14.948], [-2.095, 5.716, -14.338], [-1.211, 1.115, -14.222], [-1.365, 9.195, -14.245], [1.591, 2.851, -14.046], [-4.561, 6.201, -13.54], [-4.032, 9.656, -13.526], [-0.788, 3.786, -13.169], [0.406, 5.879, -12.994], [-3.085, 7.711, -12.928], [-6.712, 5.918, -12.472], [-3.34, 4.215, -12.58], [-1.043, 7.363, -12.165], [-2.46, 2.177, -11.82], [-0.296, 2.064, -11.793], [2.384, 5.447, -11.781], [-1.636, 5.27, -11.522], [-4.841, 5.519, -11.396], [-4.642, 8.798, -11.411], [-2.423, 9.113, -11.216], [0.629, 4.127, -11.179], [-3.906, 3.287, -10.539], [1.493, 2.073, -10.4], [-7.254, 5.428, -10.116], [-1.817, 7.224, -9.889], [1.645, 6.765, -9.732], [-3.26, 5.309, -9.748], [2.296, 4.549, -9.429], [-3.887, 7.877, -9.348], [-5.269, 6.049, -8.826], [-0.332, 5.384, -9.344], [-3.821, 9.719, -7.758], [-0.102, 3.915, -7.593], [-3.862, 4.13, -7.784], [-2.014, 2.579, -7.708], [-1.986, 8.232, -7.685], [1.961, 2.743, -7.765], [-1.938, 6.805, -5.792], [-5.731, 6.842, -5.792], [-1.963, 1.313, -5.75], [-3.842, 5.43, -5.784], [0.011, 0.052, -5.754], [-0.036, 5.399, -5.76], [-3.846, 4.08, -3.846], [-3.846, 9.519, -3.846], [0.0, 4.08, -3.846], [-1.923, 8.159, -3.846], [1.923, 2.72, -3.846], [-1.923, 2.72, -3.846], [-1.923, 6.8, -1.923], [-5.77, 6.8, -1.923], [-1.923, 1.36, -1.923], [-3.846, 5.44, -1.923], [0.0, 0.0, -1.923], [0.0, 5.44, -1.923], [-3.846, 4.08, 0.0], [-3.846, 9.519, 0.0], [0.0, 4.08, 0.0], [-1.923, 8.159, 0.0], [1.923, 2.72, 0.0], [-1.923, 2.72, 0.0], [-1.923, 6.8, 1.923], [-5.77, 6.8, 1.923], [-1.923, 1.36, 1.923], [-3.846, 5.44, 1.923], [0.0, 0.0, 1.923], [0.0, 5.44, 1.923], [-3.846, 4.08, 3.846], [-3.846, 9.519, 3.846], [0.0, 4.08, 3.846], [-1.923, 8.159, 3.846], [1.923, 2.72, 3.846], [-1.923, 2.72, 3.846], [-1.961, 6.797, 5.828], [-5.742, 6.838, 5.795], [-1.914, 1.333, 5.729], [-3.877, 5.401, 5.782], [0.042, 0.04, 5.711], [-0.03, 5.482, 5.741], [-3.758, 9.545, 7.582], [-1.856, 2.719, 7.608], [1.925, 2.884, 7.649], [-3.901, 3.915, 7.634], [-2.021, 7.974, 7.92], [0.008, 4.207, 7.687], [-4.062, 5.637, 9.235], [-7.362, 5.384, 9.523], [-1.928, 1.374, 9.619], [-5.658, 7.271, 9.738], [-4.865, 3.506, 9.849], [-2.25, 6.789, 9.954], [0.185, 5.369, 9.655], [-1.083, 3.675, 9.984], [0.024, 1.791, 10.88], [-0.322, 7.052, 11.064], [-3.354, 5.105, 11.404], [-3.02, 8.689, 11.071], [-2.452, 2.942, 11.494], [2.956, 4.87, 11.305], [-5.812, 5.448, 11.253], [0.888, 3.969, 11.384], [-5.112, 7.889, 11.897], [-1.166, 5.13, 11.947], [-4.827, 3.452, 12.35], [-1.421, 1.2, 12.561], [0.308, 6.807, 13.222], [-0.336, 3.134, 13.123], [-4.299, 5.864, 13.247], [-3.355, 9.348, 13.184], [-6.684, 6.407, 13.8], [-2.166, 7.171, 13.847], [-2.803, 3.792, 13.949], [1.812, 4.464, 13.891], [-4.648, 7.837, 14.636], [-0.732, 5.116, 14.67], [-5.308, 4.209, 14.705], [-1.512, 1.545, 14.773], [-0.08, 7.477, 15.505], [-3.864, 10.204, 15.472], [0.519, 2.986, 15.461], [-3.345, 5.738, 15.515], [-1.894, 3.479, 16.324], [-5.741, 6.22, 16.213], [1.217, 5.374, 16.27], [-2.631, 8.064, 16.234], [-0.462, 1.304, 17.046], [-4.328, 4.026, 17.037], [-1.311, 5.961, 17.074], [-5.128, 8.68, 17.054], [0.759, 7.359, 17.911], [-2.974, 10.069, 17.809], [0.104, 3.796, 17.817], [-3.73, 6.526, 17.877], [-2.38, 4.285, 18.665], [-6.099, 7.006, 18.606], [2.108, 5.22, 18.595], [-1.764, 8.003, 18.657]]}}, {"contact_face": "(110)", "contact_strains_percent": [-1.6, -4.7], "area_angstrom2": 83.7, "formula": "Nb18Ni74Si120", "electron_barrier_eV": 0.5, "hole_barrier_eV": 0.61, "interface_energy_J_per_m2": -0.06, "k_mesh": [4, 4, 1], "largest_force_eV_per_angstrom": 0.06, "relaxation_settled": true, "thickest_mixed_layer_angstrom": 1.8, "contact_atoms": 92, "contact_atoms_over_3.6_angstrom_from_the_semiconductors": 40, "structure_from_the_learned_potential": {"lattice_angstrom": [[7.693, 0.0, 0.0], [0.0, 10.879, 0.0], [0.331, 3.146, 40.08]], "species": ["Nb", "Nb", "Nb", "Nb", "Nb", "Nb", "Ni", "Ni", "Ni", "Ni", "Ni", "Ni", "Ni", "Ni", "Ni", "Ni", "Ni", "Ni", "Ni", "Si", "Ni", "Si", "Ni", "Ni", "Si", "Si", "Si", "Si", "Si", "Si", "Ni", "Ni", "Ni", "Si", "Si", "Si", "Si", "Si", "Si", "Si", "Si", "Si", "Si", "Si", "Si", "Si", "Si", "Si", "Si", "Si", "Si", "Si", "Si", "Si", "Si", "Si", "Si", "Si", "Si", "Si", "Si", "Si", "Si", "Si", "Si", "Si", "Si", "Si", "Si", "Si", "Si", "Si", "Si", "Si", "Si", "Si", "Si", "Si", "Si", "Si", "Si", "Si", "Si", "Si", "Si", "Si", "Si", "Si", "Si", "Si", "Si", "Si", "Si", "Si", "Si", "Si", "Si", "Si", "Si", "Si", "Si", "Si", "Si", "Si", "Si", "Si", "Si", "Si", "Si", "Si", "Si", "Si", "Si", "Si", "Si", "Si", "Si", "Si", "Si", "Si", "Si", "Si", "Si", "Si", "Si", "Si", "Si", "Si", "Si", "Si", "Si", "Si", "Si", "Si", "Si", "Si", "Si", "Ni", "Ni", "Ni", "Si", "Ni", "Si", "Si", "Si", "Si", "Si", "Ni", "Ni", "Ni", "Si", "Si", "Ni", "Ni", "Ni", "Ni", "Ni", "Ni", "Ni", "Ni", "Ni", "Ni", "Ni", "Ni", "Nb", "Nb", "Nb", "Nb", "Nb", "Nb", "Ni", "Ni", "Ni", "Ni", "Ni", "Ni", "Ni", "Ni", "Ni", "Ni", "Ni", "Ni", "Ni", "Ni", "Ni", "Ni", "Ni", "Ni", "Nb", "Nb", "Nb", "Nb", "Nb", "Nb", "Ni", "Ni", "Ni", "Ni", "Ni", "Ni", "Ni", "Ni", "Ni", "Ni", "Ni", "Ni", "Ni", "Ni", "Ni", "Ni", "Ni", "Ni"], "cartesian_positions_angstrom": [[4.022, 4.444, -16.852], [7.351, 5.176, -16.794], [6.693, 0.845, -16.76], [2.279, 1.526, -16.78], [4.845, 8.74, -16.677], [1.478, 8.008, -16.606], [4.622, 2.047, -16.04], [2.795, 10.011, -15.954], [7.175, 9.33, -15.83], [5.295, 6.391, -15.735], [0.332, 2.924, -15.711], [1.933, 5.618, -15.658], [5.121, 10.74, -15.162], [5.793, 3.924, -15.149], [0.84, 0.348, -15.09], [2.754, 3.35, -14.964], [7.513, 7.008, -14.867], [3.353, 7.546, -14.828], [3.068, 0.95, -14.336], [7.626, 4.817, -14.11], [5.547, 8.553, -14.088], [3.817, 5.237, -14.106], [6.665, 1.708, -14.01], [1.289, 8.992, -13.954], [3.507, 9.653, -13.826], [4.548, 2.448, -13.769], [6.993, 10.34, -13.706], [1.255, 2.096, -13.702], [1.651, 6.75, -13.528], [5.814, 6.488, -13.353], [1.837, 4.527, -12.97], [4.977, 0.311, -12.774], [5.646, 4.288, -12.754], [6.036, 2.282, -11.783], [2.022, 8.208, -11.64], [0.051, 9.483, -11.606], [3.717, 4.184, -11.596], [7.66, 4.202, -11.56], [5.865, 8.073, -11.506], [1.838, 2.683, -11.513], [4.025, 9.513, -11.442], [0.018, 10.852, -9.661], [1.916, 6.845, -9.662], [5.801, 1.341, -9.651], [3.813, 5.457, -9.618], [1.918, 1.346, -9.598], [7.691, 5.482, -9.598], [3.862, 0.025, -9.574], [5.756, 6.767, -9.571], [5.793, 2.739, -7.732], [1.928, 8.164, -7.705], [0.004, 9.513, -7.714], [1.931, 2.72, -7.683], [0.023, 4.093, -7.698], [5.764, 8.167, -7.684], [3.852, 4.078, -7.709], [3.846, 9.528, -7.662], [5.773, 6.799, -5.767], [5.778, 1.374, -5.791], [1.931, 6.8, -5.778], [1.921, 1.354, -5.764], [-0.003, -0.004, -5.784], [0.006, 5.444, -5.768], [3.853, 0.013, -5.755], [3.851, 5.435, -5.776], [0.0, 9.519, -3.846], [0.0, 4.08, -3.846], [3.846, 9.519, -3.846], [3.846, 4.08, -3.846], [1.923, 2.72, -3.846], [1.923, 8.159, -3.846], [5.77, 2.72, -3.846], [5.77, 8.159, -3.846], [1.923, 1.36, -1.923], [1.923, 6.8, -1.923], [5.77, 1.36, -1.923], [5.77, 6.8, -1.923], [3.846, 5.44, -1.923], [3.846, 0.0, -1.923], [0.0, 5.44, -1.923], [0.0, 0.0, -1.923], [3.846, 4.08, 0.0], [3.846, 9.519, 0.0], [0.0, 4.08, 0.0], [0.0, 9.519, 0.0], [5.77, 8.159, 0.0], [5.77, 2.72, 0.0], [1.923, 8.159, 0.0], [1.923, 2.72, 0.0], [5.77, 6.8, 1.923], [5.77, 1.36, 1.923], [1.923, 6.8, 1.923], [1.923, 1.36, 1.923], [0.0, 0.0, 1.923], [0.0, 5.44, 1.923], [3.846, 0.0, 1.923], [3.846, 5.44, 1.923], [0.0, 9.519, 3.846], [0.0, 4.08, 3.846], [3.846, 9.519, 3.846], [3.846, 4.08, 3.846], [1.923, 2.72, 3.846], [1.923, 8.159, 3.846], [5.77, 2.72, 3.846], [5.77, 8.159, 3.846], [1.924, 1.356, 5.782], [1.91, 6.81, 5.78], [5.772, 1.346, 5.749], [5.766, 6.794, 5.763], [3.827, 5.461, 5.753], [3.84, -0.015, 5.784], [0.0, 5.441, 5.78], [0.008, -0.018, 5.79], [5.747, 2.809, 7.583], [0.003, 9.465, 7.712], [5.763, 8.138, 7.687], [3.819, 4.106, 7.668], [3.829, 9.488, 7.712], [1.922, 2.717, 7.712], [0.018, 4.094, 7.723], [1.923, 8.111, 7.75], [5.704, 1.363, 9.369], [7.622, 0.083, 9.508], [3.822, -0.021, 9.623], [1.894, 1.345, 9.635], [5.841, 6.762, 9.614], [3.89, 5.436, 9.62], [1.96, 6.76, 9.711], [0.043, 5.38, 9.719], [6.021, 2.256, 11.483], [5.886, 8.137, 11.498], [3.981, 9.548, 11.62], [3.79, 4.218, 11.607], [6.808, 10.497, 11.666], [1.949, 2.537, 11.686], [2.196, 7.99, 11.718], [7.586, 4.078, 11.721], [5.313, 5.791, 12.412], [0.245, 8.773, 12.468], [4.086, 2.306, 12.606], [3.361, 6.622, 13.329], [6.143, 0.966, 13.45], [6.764, 7.173, 13.506], [3.907, 0.219, 13.494], [0.564, 10.778, 13.58], [5.765, 3.355, 13.724], [1.502, 3.865, 13.743], [7.243, 4.986, 13.843], [2.02, 1.565, 13.855], [3.713, 4.459, 13.97], [4.507, 8.751, 14.259], [1.261, 7.99, 14.262], [6.766, 9.265, 14.729], [2.421, 9.992, 14.847], [1.759, 5.814, 14.864], [5.093, 6.466, 14.895], [7.631, 2.641, 14.891], [4.269, 2.119, 15.012], [4.808, 10.586, 15.652], [3.045, 7.732, 15.725], [7.404, 6.942, 15.719], [0.4, 0.409, 15.758], [2.262, 3.329, 15.806], [5.59, 4.102, 15.823], [0.227, 4.598, 16.596], [2.751, 0.975, 16.617], [3.566, 5.356, 16.642], [6.098, 1.702, 16.64], [0.965, 8.993, 16.734], [5.401, 8.258, 16.747], [0.714, 2.274, 17.447], [3.3, 9.55, 17.451], [5.882, 5.928, 17.45], [4.088, 2.962, 17.463], [6.637, 10.25, 17.47], [1.525, 6.594, 17.436], [2.091, 4.165, 18.281], [4.64, 0.553, 18.289], [7.255, 7.791, 18.347], [6.328, 3.63, 18.289], [1.192, 0.023, 18.332], [3.755, 7.27, 18.294], [4.331, 4.832, 19.131], [6.881, 1.212, 19.157], [1.776, 8.476, 19.145], [2.562, 1.887, 19.142], [5.127, 9.164, 19.169], [0.005, 5.506, 19.124], [4.862, 2.463, 19.996], [7.438, 9.743, 20.018], [2.3, 6.09, 19.965], [5.641, 6.815, 19.986], [0.51, 3.174, 19.987], [3.079, 10.456, 20.009], [2.814, 3.749, 20.824], [5.372, 0.154, 20.875], [0.266, 7.403, 20.82], [6.194, 4.445, 20.826], [1.053, 0.819, 20.874], [3.594, 8.082, 20.822], [4.192, 5.632, 21.627], [6.748, 2.028, 21.702], [1.621, 9.301, 21.713], [0.733, 5.118, 21.641], [3.28, 1.461, 21.716], [5.823, 8.768, 21.66], [6.454, 6.336, 22.493], [1.288, 2.661, 22.52], [3.824, 9.94, 22.583], [4.674, 3.336, 22.488], [7.208, 10.633, 22.582], [2.057, 7.012, 22.544]]}, "structure_relaxed_in_r2scan": {"lattice_angstrom": [[7.693, 0.0, 0.0], [0.0, 10.879, 0.0], [0.342, 3.153, 40.143]], "species": ["Nb", "Nb", "Nb", "Nb", "Nb", "Nb", "Ni", "Ni", "Ni", "Ni", "Ni", "Ni", "Ni", "Ni", "Ni", "Ni", "Ni", "Ni", "Ni", "Si", "Ni", "Si", "Ni", "Ni", "Si", "Si", "Si", "Si", "Si", "Si", "Ni", "Ni", "Ni", "Si", "Si", "Si", "Si", "Si", "Si", "Si", "Si", "Si", "Si", "Si", "Si", "Si", "Si", "Si", "Si", "Si", "Si", "Si", "Si", "Si", "Si", "Si", "Si", "Si", "Si", "Si", "Si", "Si", "Si", "Si", "Si", "Si", "Si", "Si", "Si", "Si", "Si", "Si", "Si", "Si", "Si", "Si", "Si", "Si", "Si", "Si", "Si", "Si", "Si", "Si", "Si", "Si", "Si", "Si", "Si", "Si", "Si", "Si", "Si", "Si", "Si", "Si", "Si", "Si", "Si", "Si", "Si", "Si", "Si", "Si", "Si", "Si", "Si", "Si", "Si", "Si", "Si", "Si", "Si", "Si", "Si", "Si", "Si", "Si", "Si", "Si", "Si", "Si", "Si", "Si", "Si", "Si", "Si", "Si", "Si", "Si", "Si", "Si", "Si", "Si", "Si", "Si", "Si", "Ni", "Ni", "Ni", "Si", "Ni", "Si", "Si", "Si", "Si", "Si", "Ni", "Ni", "Ni", "Si", "Si", "Ni", "Ni", "Ni", "Ni", "Ni", "Ni", "Ni", "Ni", "Ni", "Ni", "Ni", "Ni", "Nb", "Nb", "Nb", "Nb", "Nb", "Nb", "Ni", "Ni", "Ni", "Ni", "Ni", "Ni", "Ni", "Ni", "Ni", "Ni", "Ni", "Ni", "Ni", "Ni", "Ni", "Ni", "Ni", "Ni", "Nb", "Nb", "Nb", "Nb", "Nb", "Nb", "Ni", "Ni", "Ni", "Ni", "Ni", "Ni", "Ni", "Ni", "Ni", "Ni", "Ni", "Ni", "Ni", "Ni", "Ni", "Ni", "Ni", "Ni"], "cartesian_positions_angstrom": [[4.025, 4.416, -16.854], [7.361, 5.15, -16.809], [6.7, 0.814, -16.79], [2.286, 1.502, -16.813], [4.859, 8.695, -16.715], [1.485, 7.979, -16.649], [4.611, 2.005, -16.044], [2.795, 9.98, -15.97], [7.18, 9.293, -15.861], [5.314, 6.35, -15.748], [0.358, 2.902, -15.712], [1.914, 5.567, -15.609], [5.126, 10.699, -15.215], [5.822, 3.868, -15.15], [0.851, 0.324, -15.108], [2.786, 3.309, -14.936], [7.537, 6.99, -14.849], [3.357, 7.494, -14.857], [3.084, 0.91, -14.333], [7.62, 4.804, -14.105], [5.566, 8.526, -14.107], [3.833, 5.227, -14.129], [6.696, 1.681, -14.029], [1.351, 8.967, -13.999], [3.545, 9.597, -13.864], [4.57, 2.411, -13.78], [7.01, 10.293, -13.752], [1.263, 2.052, -13.704], [1.658, 6.726, -13.504], [5.827, 6.459, -13.37], [1.832, 4.514, -12.956], [5.026, 0.254, -12.853], [5.619, 4.254, -12.746], [6.039, 2.23, -11.799], [1.999, 8.254, -11.632], [-0.006, 9.494, -11.603], [3.699, 4.172, -11.595], [7.636, 4.181, -11.561], [5.825, 8.066, -11.515], [1.806, 2.678, -11.51], [4.016, 9.547, -11.427], [-0.02, 10.853, -9.65], [1.919, 6.869, -9.671], [5.772, 1.371, -9.623], [3.806, 5.453, -9.627], [1.886, 1.342, -9.587], [7.699, 5.49, -9.62], [3.84, 0.039, -9.551], [5.751, 6.765, -9.575], [5.787, 2.762, -7.72], [1.923, 8.171, -7.705], [-0.007, 9.512, -7.709], [1.921, 2.726, -7.686], [0.023, 4.109, -7.706], [5.754, 8.165, -7.689], [3.836, 4.088, -7.706], [3.838, 9.534, -7.657], [5.767, 6.802, -5.769], [5.775, 1.383, -5.79], [1.924, 6.805, -5.778], [1.918, 1.359, -5.767], [-0.007, 0.0, -5.783], [0.002, 5.447, -5.77], [3.852, 0.018, -5.753], [3.844, 5.439, -5.773], [0.0, 9.519, -3.846], [0.0, 4.08, -3.846], [3.846, 9.519, -3.846], [3.846, 4.08, -3.846], [1.923, 2.72, -3.846], [1.923, 8.159, -3.846], [5.77, 2.72, -3.846], [5.77, 8.159, -3.846], [1.923, 1.36, -1.923], [1.923, 6.8, -1.923], [5.77, 1.36, -1.923], [5.77, 6.8, -1.923], [3.846, 5.44, -1.923], [3.846, 0.0, -1.923], [0.0, 5.44, -1.923], [0.0, 0.0, -1.923], [3.846, 4.08, 0.0], [3.846, 9.519, 0.0], [0.0, 4.08, 0.0], [0.0, 9.519, 0.0], [5.77, 8.159, 0.0], [5.77, 2.72, 0.0], [1.923, 8.159, 0.0], [1.923, 2.72, 0.0], [5.77, 6.8, 1.923], [5.77, 1.36, 1.923], [1.923, 6.8, 1.923], [1.923, 1.36, 1.923], [0.0, 0.0, 1.923], [0.0, 5.44, 1.923], [3.846, 0.0, 1.923], [3.846, 5.44, 1.923], [0.0, 9.519, 3.846], [0.0, 4.08, 3.846], [3.846, 9.519, 3.846], [3.846, 4.08, 3.846], [1.923, 2.72, 3.846], [1.923, 8.159, 3.846], [5.77, 2.72, 3.846], [5.77, 8.159, 3.846], [1.928, 1.367, 5.78], [1.914, 6.824, 5.779], [5.774, 1.353, 5.75], [5.77, 6.806, 5.762], [3.829, 5.48, 5.737], [3.842, -0.007, 5.781], [0.008, 5.453, 5.779], [0.014, -0.01, 5.782], [5.744, 2.846, 7.562], [0.02, 9.473, 7.69], [5.768, 8.159, 7.684], [3.821, 4.145, 7.65], [3.832, 9.514, 7.713], [1.929, 2.753, 7.694], [0.018, 4.122, 7.727], [1.936, 8.118, 7.755], [5.717, 1.404, 9.342], [7.643, 0.132, 9.444], [3.829, 0.026, 9.615], [1.895, 1.41, 9.618], [5.836, 6.817, 9.615], [3.9, 5.45, 9.607], [1.967, 6.781, 9.724], [0.035, 5.413, 9.722], [6.029, 2.246, 11.483], [5.933, 8.25, 11.481], [3.98, 9.586, 11.598], [3.75, 4.197, 11.576], [6.935, 10.519, 11.604], [1.956, 2.584, 11.688], [2.229, 7.997, 11.747], [7.498, 4.139, 11.748], [5.302, 5.542, 12.55], [0.268, 8.766, 12.524], [4.096, 2.284, 12.603], [3.368, 6.601, 13.39], [6.146, 0.932, 13.409], [6.684, 7.18, 13.485], [3.916, 0.205, 13.514], [0.557, 10.808, 13.587], [5.726, 3.378, 13.723], [1.445, 3.846, 13.79], [7.233, 4.988, 13.906], [2.027, 1.566, 13.836], [3.633, 4.407, 13.998], [4.487, 8.698, 14.283], [1.221, 7.913, 14.301], [6.759, 9.262, 14.735], [2.383, 9.946, 14.788], [1.76, 5.786, 14.909], [5.091, 6.382, 14.945], [7.584, 2.586, 14.874], [4.298, 2.067, 15.008], [4.797, 10.544, 15.646], [3.035, 7.698, 15.746], [7.387, 6.91, 15.731], [0.402, 0.38, 15.778], [2.262, 3.292, 15.826], [5.576, 4.054, 15.846], [0.227, 4.559, 16.617], [2.752, 0.941, 16.609], [3.553, 5.318, 16.69], [6.101, 1.653, 16.682], [0.957, 8.964, 16.758], [5.394, 8.217, 16.769], [0.714, 2.246, 17.476], [3.288, 9.515, 17.474], [5.875, 5.882, 17.482], [4.079, 2.915, 17.485], [6.628, 10.207, 17.502], [1.508, 6.559, 17.473], [2.088, 4.127, 18.319], [4.633, 0.513, 18.309], [7.251, 7.755, 18.385], [6.332, 3.594, 18.323], [1.195, 0.003, 18.352], [3.742, 7.255, 18.333], [4.343, 4.802, 19.164], [6.887, 1.186, 19.187], [1.774, 8.451, 19.181], [2.569, 1.856, 19.164], [5.13, 9.137, 19.194], [0.013, 5.478, 19.156], [4.873, 2.429, 20.019], [7.449, 9.711, 20.042], [2.318, 6.056, 20.0], [5.64, 6.799, 20.02], [0.517, 3.154, 20.018], [3.079, 10.44, 20.043], [2.827, 3.728, 20.86], [5.376, 0.127, 20.9], [0.268, 7.375, 20.86], [6.207, 4.42, 20.858], [1.064, 0.796, 20.905], [3.605, 8.062, 20.854], [4.216, 5.603, 21.67], [6.766, 1.999, 21.727], [1.634, 9.267, 21.737], [0.748, 5.106, 21.683], [3.294, 1.442, 21.751], [5.832, 8.757, 21.707], [6.472, 6.315, 22.535], [1.317, 2.652, 22.554], [3.837, 9.907, 22.619], [4.695, 3.31, 22.515], [7.235, 10.616, 22.597], [2.089, 7.002, 22.578]]}}], "notes_on_the_results": {"notes": ["in all of its cells the two crystals have mixed, so the interface isn't abrupt: the barrier there is that of the mixed layer found, and not of the contact's own crystal and face, and the interface energy includes the heat of that reaction, as far as this thin cell and short search let it go", "the search could add or remove atoms at the chemical potentials given, as if from a reservoir, and the interface energy includes what that gained; had the two crystals been their only source, with pure elements left over, the same cells would give 0.22 J/m², or less if those elements reacted in turn"]}, "run_times": ["structure search with the learned potential PET-MAD, 4 runs (140 to 276 atoms): 788 to 1,799 s each on 16 vCPUs (AMD EPYC).", "r²SCAN relaxation in our DFT code, 3 runs (140 to 219 atoms): 149 to 764 s each on 16 vCPUs (AMD EPYC, Intel Xeon).", "r²SCAN single point in our DFT code (219 atoms): 1,539 s on 16 vCPUs (AMD EPYC).", "r²SCAN single point in our DFT code (140 atoms): 146 s on 16 vCPUs (AMD EPYC).", "r²SCAN single point in our DFT code (212 atoms): 295 s on 60 vCPUs (AMD EPYC)."]}